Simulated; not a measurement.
{"film": "CoSi", "face": "CoSi(100)", "precursor": "Co2(CO)8", "co_reactants": ["Si2H6"], "about": "A calculated cycle of thermal atomic layer deposition (ALD), in growth on one face of the film itself, so it says nothing of nucleation on another material. Its values are calculated, and use a measurement only where they say so. The precursor and the process may never have been tried, and volatility wasn't calculated. * marks an adsorbed species, (g) a gas and (s) a solid. Formulas show which atoms are joined, and no multiple bonds.", "caveat": "In rev-vdW-DF2's tests of this slab with Cl, CO and an adatom, a finer k-mesh than the energies' moved an energy of adsorption by up to 0.008 eV (0.5%), a wider cell (where the site was the same) by 0.005 eV (0.3%), and more held layers by 0.01 eV (0.7%), where the percentages are of those energies' mean size. The clean slab has no moment in rev-vdW-DF2, but r²SCAN+rVV10 has a magnetic state that is 20 meV an atom lower, which isn't used.", "series": ["Thermal ALD on CoSi(100) with Si2H6, in which the metal's precursor changes", "Thermal ALD on CoSi(100) from Co2(CO)8, in which the co-reactant changes", "Thermal ALD from Co2(CO)8 and Si2H6, in which the film or its face changes"], "conditions": "Co2(CO)8 at 10 Pa for 2 s, then Si2H6 at 100 Pa for 10 s, each followed by 5 s in vacuum. Single Co(CO)4 units are in equilibrium with larger molecules, which are taken to land as such units with no barrier.", "method": {"slab": "The slab was cut from the crystal at rev-vdW-DF2's lattice (a = 4.419 Å), and is 7.5 Å thick, with its lowest 50% of atoms held and Co and Si outermost. In rev-vdW-DF2 it had the lowest surface energy, by only 1 to 3%, of 29 endings of 6 low-index faces that aren't polar, each in its smallest cell, at chemical potentials midway between those of the film's equilibria with its two neighbouring solids.", "dft": "Plane-wave PAW DFT in our DFT code. Each adsorbed fragment and each step was calculated alone on a slab about 11 to 14 Å wide. Learned potentials proposed poses and paths, and rev-vdW-DF2 gave the structures and the adsorbates' harmonic vibrations. r²SCAN+rVV10, optB88-vdW and RPBE are single points on those. optB88-vdW is close kin to rev-vdW-DF2, so their agreement shows little. RPBE has no dispersion, and can leave a molecule unbound on those structures, which acts as a false barrier to its landing, so its kinetics means little for bulky precursors. r²SCAN+rVV10 would make this slab a magnet, so for states with a moment it ran without spin, and rev-vdW-DF2's change with spin was added. ", "network": "The steps were listed by rule: the loss of each ligand, the scissions of small fragments, chosen transfers of H and of ligands, and the ways to volatile products. A step outside that list may be faster. A metal complex or silane that any of our cycles doses is taken only in the pose in which it lands, even where a step makes it on the face. Some have a form that is lower by 0.2 to about 2 eV, so such a step can be far too slow. No step here joins C* to C2*, which can matter. ", "rates": "Harmonic transition-state theory, on the adsorbates' own modes less a saddle's lowest, with those under 50 cm⁻¹ raised to that, and ideal gases with their full entropy. There's no tunnelling, and equivalent paths count once. Diffusion and a molecule's landing in its adsorbed state are assumed to have no barrier. An atom joins or leaves a solid, with no barrier, as a bare adatom. On a flat face a lone one usually lies well above the solid, so the last ligand may leave more easily at a real step or island. A metal atom can also do so with one of the face's O, as at a kink, and in a further run with one halogen. Either can give etching, which may or may not be real. Where DFT's layers of a compound film's own elements, or of Al or Zn, gather into islands, atoms also pass straight between those and the solids, which can speed etching as well as growth, though a step's values are a lone adatom's. Other atoms first have to leave theirs.", "simulation": "Our own mean-field rate equations, with 15 sites a nm² and nothing fitted to measurements, ran from the clean face for up to 100 cycles. Residues can go on building up for thousands, so even a growth that isn't marked as still changing may later fall, or stop. By-products never return, one with a metal, Si or B but no C or H leaves no faster than its vapour pressure in that functional allows (where it isn't also a reactant, and the calculated solids and 100 Pa of O2 can make it up; RPBE's is often many powers of ten above the others', and can give false etching), and the face keeps its structure. In a cycle, residues stay on top and block the face, and a solid that their chemical potentials favour is only noted. The precursor was also run by itself, on the steps that all its cycles on this face share, and once more with its metal's carbides, nitrides, oxides and phosphides free to grow and one atomic layer of the film within reach. Any carbon of its own can also become graphite, with no barrier, in a third such run, and in no other. In those three its own O, and its N except on a nitride, are crowded as its other fragments are. No other solid has a surface of its own, so the model can miss the growth of an oxide that ends a real window. The cycles ended sooner only where they repeated exactly, or were very slow to integrate. Any others are marked as still changing if their deposit varied by over 5% plus 0.005 atoms a nm² in the last 30, unless they swing. A swing's mean can depend on the time steps. The metal and each calculated compound of the film's two elements can grow, with no barrier to nucleation or to mixing, though a bare metal atom reaches a compound only through its pure solid, and one atomic layer of the earlier film can react in each cycle, or in the whole of a reactant's run by itself. Many windows rest on that depth. Si or B that nothing takes up stays adsorbed, so its dose limits itself by assumption. Bare foreign adatoms that are under 1e-20 a site name no solid, unless the face also holds islands of them, or bare carbon chains.", "crowding": "A fragment's binding weakens as in DFT's layers of it, or of one with the same two or more atoms other than H, and steeply beyond the densest, which a small cell can make too sharp for a large ligand. Any other, and NH3, is raised by the layer's spreading pressure times its van der Waals footprint, and if it's volatile by at most its binding. Any attraction in DFT's layers is left out, unless single atoms gather into islands. A gas with a calculated vapour pressure counts as volatile above 1e-4 Pa, a sharp switch that can itself start or stop the growth. Only this cycle's own layers lend their curves, so another cycle on this face may crowd the same fragment differently. A molecule that may lie on top of the layer takes almost no room, so one that evaporates slowly can pile up past a layer. A metal complex's saddle is raised as its reactants are, and any other by the mean of its two sides. There are no hydrogen bonds between unlike species, so NH3 and H2O are hindered too much. In 5678 of our rev-vdW-DF2 calculations of a fragment or a saddle in a layer of another, made after this rule was chosen, the mean rise was 0.52 eV, and 0.80 eV by this rule, whose mean error was 0.50 eV (77% of the rises' mean size). 40% of those layers were of O, CO, Cl or F, and 75% on pure metals. A full layer can jam, since a step's products need their whole size in it, which can give a false lack of growth. Growth can be very sensitive to those sizes: making one residue 7% smaller cut one cycle's a hundredfold, and giving fragments that differ only in H their own sizes, in place of one, moved some onsets by over 200 K, in several functionals alike. The model also assumes that H crowds only H, that bare metal atoms crowd only each other, that a co-reactant's own O, N, halogen, Si, B, Al or Zn species crowd only each other (but for O beside a halide or oxide precursor), and that all the rest crowd each other. In DFT's layers those groups do crowd each other. The assumption stands in for a real layer's defects and for reactions on top of it, so the groups' amounts can add up to more than a real face holds. One further run has a single group."}, "checks_against_measurements": ["This model missed our pass mark against published processes (70% of each outcome right, and temperatures within 50 K, better than guessing their median and 75% in order). So did an earlier version, whose cases guided its changes. It ran at its own doses, on flat faces, and is fitted to no case, but wasn't built blind to any. Growth counted, self-limited or not, at any temperature that the paper tried, unless one foreign solid stayed favoured. The figures are rev-vdW-DF2's. Its new cases are too few for a pass. Of 6 processes that grew the metal, it grew it in 3, but all of those are just old cases with one more dose. In 6 that grew an oxide or a nitride, it grew no metal, but nothing else either. For 7 precursors, its temperatures of decomposition were a mean 219 K from the published ones (42% of the absolute temperature; +162 K with its sign), or 120 K (23%; +40 K) if their carbon can become graphite, against 85 K for guessing their median. Many of the published ones are only upper bounds, and one is disputed. On the old cases, which are no test of the changes, it grew the metal in 19 of the 24 that did (RPBE in 4, and rev-vdW-DF2 in 2 if every adsorbate crowds every other), and wrongly in 3 of the 11 that didn't. It was off by 78 K (16%; +58 K) in 18 lowest reported temperatures of growth, against 47 K for guessing, and by 267 K (50%; +255 K) in 8 of decomposition, or 126 K (24%; +37 K) with graphite, against 86 K. Temperatures outside 50 to 650 °C count as those ends, and without graphite 9 of the 15 precursors didn't decompose below 650 °C. Most of the processes that grew the metal burn the ligands of Ru, Rh or Ir, and none confirms the model's growth from a chloride, or of a silicide or an aluminide.", "Against the tabulated enthalpies of 26 whole reactions of 12 precursors (halides, carbonyls and RuO₄), for each molecule of precursor, the mean absolute error was 1.57 eV (47% of the mean size) in rev-vdW-DF2, 1.59 (47%) in r²SCAN+rVV10, 1.94 (57%) in optB88-vdW and 1.76 (52%) in RPBE. Every one was too far uphill in every method, so the methods' spread doesn't show this error. VASP repeated three of them in all but RPBE, and was a further 0.05 to 0.36 eV uphill (2% to 13% of the error). In rev-vdW-DF2, 93 differences between them of over 0.3 eV (5.1 on average) were 15% off, and 95% had the right sign. So rev-vdW-DF2 missed our pass mark (0.5 eV and 15%). For 3 that burn two precursors' ligands, the mean absolute error was 5.53 eV (8.9% of the mean size) in rev-vdW-DF2, 4.46 (7.1%) in r²SCAN+rVV10, 5.67 (9.1%) in optB88-vdW and 4.88 (7.8%) in RPBE. So rev-vdW-DF2 missed our pass mark (the same).", "Against 15 barriers of small molecules on Ru, Rh, Ir and NiAl, derived from measurements (three are those of functionals that match molecular beams, one of them RPBE), the mean absolute error was 0.41 eV (46% of the mean size) in rev-vdW-DF2, 0.50 (55%) in r²SCAN+rVV10, 0.35 (39%) in optB88-vdW and 0.16 (18%) in RPBE. On average rev-vdW-DF2 put the 7 from the gas 0.56 eV (77%) too low, the 5 splittings on the surface 0.29 eV (31%) too low and the 3 recombinations 0.28 eV (22%) too high. In rev-vdW-DF2, 29 differences between them of over 0.2 eV (0.87 on average) were 58% off, and 86% had the right sign. So rev-vdW-DF2 missed our pass mark (0.2 eV and 25%, with differences under 50% off and 85% right in sign). RPBE met it. Trends between faces are barely tested. No measured case had a halogen, a precursor or a large ligand, or was on Mo or a silicide.", "Against 9 binding energies of H, O and small molecules on Ru, Rh and Ir, derived from measurements, the mean absolute error was 0.33 eV (29% of the mean size) in rev-vdW-DF2, 0.49 (43%) in r²SCAN+rVV10, 0.33 (29%) in optB88-vdW and 0.29 (25%) in RPBE. In rev-vdW-DF2, all of them were too strong. RPBE's error is mostly that of NH₃ and two alkanes, which it binds too weakly or not at all. In rev-vdW-DF2, 7 differences between them of over 0.2 eV (0.61 on average) were 25% off, and 100% had the right sign. So rev-vdW-DF2 missed our pass mark (0.2 eV and 25%, with differences under 50% off and 85% right in sign). Trends between faces are barely tested. No measured case had a halogen, a precursor or a large ligand, or was on Mo or a compound."], "this_network": {"fragments": 43, "steps": {"with a saddle": 59, "with no saddle on their lowest proposed path": 4}, "layers": 14}, "how_steps_are_given": "Each functional's list is the reaction energy and the barrier (electronic, in eV), and log10 of the rate constant per second at 200, 300 and 400 °C. All are for the bare face, and count from reactants that lie apart, so crowding changes them. A rate is the constant times each reactant's coverage, and a landing's is for one site at its dose's pressure. The bonds and the prefactor are rev-vdW-DF2's, and the prefactor goes with the electronic barrier at 300 °C. The lists of fastest steps rank only scissions, chosen transfers and desorption, and not additions or most other reverse steps, which may be faster.", "cycle": {"simulation": "rev-vdW-DF2's at 100 °C", "outcome": "self-limited growth, off the film's composition", "its last cycle's balance for each Co atom, to two figures, without traces but with side reactions, which an endless supply of gas can make huge": "0.44 Co2(CO)8(g) + 0.12 Co(CO)4(g) + Si2H6(g) → CoSi2(s) + 4 CO(g) + 3 H2(g)", "route": "One closed route along that cycle's net flows, for one unit of CoSi2. Others run beside it, so its net reaction needn't be the balance.", "net": {"reaction": "1/2 Co2(CO)8(g) + Si2H6(g) → CoSi2(s) + 4 CO(g) + 3 H2(g)", "electronic energy, and free energy at 200, 300 and 400 °C with each gas at 1 bar, in eV": {"rev-vdW-DF2": [1.32, -2.31, -3.0, -3.68], "r²SCAN+rVV10": [1.44, -2.18, -2.87, -3.55], "optB88-vdW": [1.53, -2.1, -2.78, -3.46], "RPBE": [1.28, -2.35, -3.03, -3.71]}, "agreement": "The functionals agree on the sign at 300 °C, where they differ by up to 0.25 eV, or 9% of its mean size.", "by_other_methods": {"about": "Enthalpy at 298 K, partly from measurement. The gases and the solid's free atoms are in each method, in Gaussians, with rev-vdW-DF2's vibrations. The atoms condense by their elements' measured enthalpies of sublimation (CRC Handbook, 2000), and a compound forms from its elements in rev-vdW-DF2. It has no spin–orbit coupling, whose lowering of a heavy atom would put deposition further downhill. No rate or simulation uses it. Against the tabulated enthalpies of 12 reductions of gaseous halides and oxides by H₂, the mean absolute error was 0.46 eV (20% of the mean size) in ωB97M-V, 0.55 (23%) in ωB97M(2) and 0.35 (15%) in CCSD(T). So ωB97M-V missed our pass mark (0.5 eV and 15%). On the 26 reactions by which the slabs' methods were checked, the mean absolute error was 0.72 eV (21% of the mean size) in ωB97M-V, 0.85 (25%) in ωB97M(2) and 0.32 (9.4%) in CCSD(T). On the 3 that burn ligands, the mean absolute error was 1.68 eV (2.7% of the mean size) in ωB97M-V, 1.68 (2.7%) in ωB97M(2) and 0.32 (2.1%) in CCSD(T) (on the 1 that gave a value). No scored case had Rh or Ir. The double hybrid ωB97M(2) can break down on Ni and Co complexes: it gives 4.0 eV for Ni(CO)4 → Ni + 4 CO, over twice CCSD(T)'s 1.9. No scored case had Co.", "enthalpy_at_25_°C_eV": {"ωB97M-V": -1.56, "ωB97M(2)": 2.24}}}, "doses": [{"dose": "Co2(CO)8", "sum": "1/2 Co2(CO)8(g) → Co(CO)2* + 2 CO(g)", "steps": [{"step": "Co2(CO)8(g) → 2 Co(CO)2* + 4 CO*", "times": "1/2", "note": "No minimum was found for Co(CO)4*, whose pieces stand for it.", "rev-vdW-DF2": [-8.36, 0.0, 3.6, 2.5, 0.4], "r²SCAN+rVV10": [-9.05, 0.0, 2.9, 0.5, -1.3], "optB88-vdW": [-8.26, 0.0, 3.5, 2.0, -0.1], "RPBE": [-6.57, 0.0, -2.9, -4.4, -5.5]}, {"step": "CO* → CO(g)", "times": "2", "rev-vdW-DF2": [2.08, 2.08, -5.6, -1.9, 0.6], "r²SCAN+rVV10": [2.26, 2.26, -7.5, -3.5, -0.7], "optB88-vdW": [2.04, 2.04, -5.2, -1.6, 0.9], "RPBE": [1.72, 1.72, -1.7, 1.3, 3.4], "log10_prefactor": 16.4}]}, {"dose": "Si2H6", "sum": "Co(CO)2* + Si2H6(g) → CoSi2(s) + 2 CO(g) + 3 H2(g)", "steps": [{"step": "Co(CO)2* → Co(CO)* + CO*", "note": "Its lowest proposed path had no saddle. Any further barrier is the height of a pose on that path over the lowest one.", "rev-vdW-DF2": [0.09, 9.2, 10.0, 10.6], "r²SCAN+rVV10": [0.05, 9.4, 10.2, 10.8], "optB88-vdW": [0.11, 9.5, 10.3, 10.8], "RPBE": [0.04, 0.32, 9.9, 10.6, 11.1], "log10_prefactor": 13.4}, {"step": "Si2H6(g) → Si2H6*", "rev-vdW-DF2": [-2.26, 0.0, 5.0, 5.0, 4.9], "r²SCAN+rVV10": [-2.67, 0.0, 5.0, 5.0, 4.9], "optB88-vdW": [-2.06, 0.0, 5.0, 5.0, 4.9], "RPBE": [-1.33, 0.0, 5.0, 5.0, 4.9]}, {"step": "Si2H6* → SiH3SiH2* + H*, with no saddle by assumption", "note": "Many starts of Si2H6* fell apart as they relaxed on the learned potential PET-MAD, so the simulation lets it split and rejoin with no saddle, beside any path that has one. DFT didn't test that.", "reaction_energy_eV": {"rev-vdW-DF2": -0.5, "r²SCAN+rVV10": -0.54, "optB88-vdW": -0.39}}, {"step": "SiH3SiH2* → SiH2* + SiH3*", "rev-vdW-DF2": [0.28, 8.9, 9.6, 10.1], "r²SCAN+rVV10": [0.17, 0.31, 9.4, 10.0, 10.4], "optB88-vdW": [9.0, 9.6, 10.1], "RPBE": [0.39, 8.6, 9.3, 9.8], "bonds_at_the_saddle": "Si–Si 3.16 Å", "log10_prefactor": 12.7}, {"step": "Co(CO)* → Co* + CO*", "note": "Its lowest proposed path had no saddle. Any further barrier is the height of a pose on that path over the lowest one.", "rev-vdW-DF2": [0.09, 7.7, 8.4, 9.0], "r²SCAN+rVV10": [0.12, 0.37, 8.2, 8.9, 9.3], "optB88-vdW": [0.06, 0.39, 7.9, 8.6, 9.1], "RPBE": [-0.01, 0.46, 7.2, 8.1, 8.7], "log10_prefactor": 12.1}, {"step": "SiH3* → SiH2* + H*", "rev-vdW-DF2": [0.04, 0.2, 11.6, 11.9, 12.1], "r²SCAN+rVV10": [-0.02, 0.16, 12.1, 12.3, 12.5], "optB88-vdW": [0.09, 0.25, 11.1, 11.5, 11.8], "RPBE": [0.06, 0.18, 11.8, 12.1, 12.3], "bonds_at_the_saddle": "Si–H 2.28 Å", "log10_prefactor": 13.7}, {"step": "SiH2* → SiH* + H*", "times": "2", "rev-vdW-DF2": [0.24, 0.24, 11.4, 11.8, 12.0], "r²SCAN+rVV10": [0.4, 0.4, 9.8, 10.5, 11.0], "optB88-vdW": [0.25, 0.25, 11.4, 11.8, 12.0], "RPBE": [0.24, 0.24, 11.3, 11.7, 11.9], "bonds_at_the_saddle": "Si–H 2.51 Å", "log10_prefactor": 13.9}, {"step": "CO* → CO(g)", "times": "2", "values": "as above"}, {"step": "SiH* → Si* + H*", "times": "2", "rev-vdW-DF2": [-0.04, 0.01, 12.9, 12.9, 13.0], "r²SCAN+rVV10": [-0.05, 0.0, 13.0, 13.1, 13.1], "optB88-vdW": [-0.04, 0.03, 12.7, 12.8, 12.8], "RPBE": [-0.05, 0.02, 12.9, 12.9, 13.0], "bonds_at_the_saddle": "Si–H 2.17 Å", "log10_prefactor": 13.1}, {"step": "2 H* → H2*", "times": "3", "rev-vdW-DF2": [-0.21, 0.22, 11.6, 12.0, 12.3], "r²SCAN+rVV10": [-0.26, 0.16, 12.2, 12.5, 12.7], "optB88-vdW": [-0.2, 0.26, 11.1, 11.6, 11.9], "RPBE": [-0.21, 0.26, 11.1, 11.6, 11.9], "bonds_at_the_saddle": "H–H 1.97 Å", "log10_prefactor": 13.9}, {"step": "H2* → H2(g)", "times": "3", "rev-vdW-DF2": [0.66, 0.66, 8.5, 9.6, 10.3], "r²SCAN+rVV10": [0.83, 0.83, 6.6, 8.0, 9.0], "optB88-vdW": [0.59, 0.59, 9.2, 10.2, 10.8], "RPBE": [0.44, 0.44, 10.8, 11.5, 11.9], "log10_prefactor": 15.3}, {"step": "Co* → Co(s)", "note": "r²SCAN+rVV10's energy is left out, since the adatom's borrowed change with spin wouldn't cancel against the solid's own. That functional's simulation still uses it.", "reaction_energy_eV": {"rev-vdW-DF2": -1.12, "optB88-vdW": -1.08, "RPBE": -0.96}}, {"step": "1/2 Co(s) + Si* → 1/2 CoSi2(s)", "times": "2", "reaction_energy_eV": {"rev-vdW-DF2": -0.59, "r²SCAN+rVV10": -0.55, "optB88-vdW": -0.58, "RPBE": -0.57}}]}]}, "competing_reactions": {"fastest_steps_of_each_reactant_and_ligand": {"Si2H6*": [{"step": "Si2H6* → SiH3SiH2* + H*, with no saddle by assumption", "values": "as above"}, {"step": "Si2H6* → SiH3SiH2* + H*", "rev-vdW-DF2": [-0.5, 0.2, 11.2, 11.6, 11.8], "r²SCAN+rVV10": [-0.54, 0.21, 11.2, 11.5, 11.8], "optB88-vdW": [-0.39, 0.23, 11.0, 11.3, 11.6], "RPBE": [0.24, 10.9, 11.3, 11.5], "bonds_at_the_saddle": "Si–H 2.62 Å", "log10_prefactor": 13.4}, {"step": "Si2H6* → 2 SiH3*", "rev-vdW-DF2": [-0.26, 0.52, 6.7, 7.7, 8.4], "r²SCAN+rVV10": [0.61, 5.8, 6.9, 7.7], "optB88-vdW": [-0.13, 0.49, 7.0, 7.9, 8.5], "RPBE": [-0.09, 0.61, 5.7, 6.9, 7.6], "bonds_at_the_saddle": "Si–Si 3.40 Å", "log10_prefactor": 12.2}, {"step": "Si2H6* → Si2H6(g)", "rev-vdW-DF2": [2.26, 2.26, -6.6, -2.5, 0.3], "r²SCAN+rVV10": [2.67, 2.67, -11.0, -6.1, -2.7], "optB88-vdW": [2.06, 2.06, -4.4, -0.7, 1.9], "RPBE": [1.33, 1.33, 3.3, 5.6, 7.3], "log10_prefactor": 17.4}], "CO*": [{"step": "CO* → CO(g)", "values": "as above"}, {"step": "CO* → C* + O*", "rev-vdW-DF2": [1.45, 2.74, -16.5, -11.6, -8.1], "r²SCAN+rVV10": [1.52, 2.84, -17.6, -12.5, -8.9], "optB88-vdW": [1.36, 2.79, -17.1, -12.0, -8.5], "RPBE": [2.04, 3.03, -19.7, -14.2, -10.3], "bonds_at_the_saddle": "C–O 1.86 Å", "log10_prefactor": 12.5}]}, "the_precursor_alone": {"about": "One dose and purge of the precursor on the clean face at 400 °C, in rev-vdW-DF2's simulation.", "gases_given_off_less_taken_up_per_nm2": {"CO(g)": 620000, "Co(CO)4(g)": -160000, "Co2(CO)8(g)": -81}, "left_on_each_nm2": {"Co*": 0.12}, "one_of_its_routes": "Co(CO)4(g) → Co(s) + 4 CO(g)", "steps": [{"step": "Co(CO)4(g) → Co(CO)2* + 2 CO*", "note": "No minimum was found for Co(CO)4*, whose pieces stand for it.", "rev-vdW-DF2": [-5.04, 0.0, 2.8, 3.7, 3.7], "r²SCAN+rVV10": [-5.26, 0.0, 3.7, 3.7, 3.7], "optB88-vdW": [-4.95, 0.0, 3.1, 3.7, 3.7], "RPBE": [-3.74, 0.0, 3.8, 3.7, 3.7]}, {"step": "Co(CO)2* → Co(CO)* + CO*", "values": "as above"}, {"step": "Co(CO)* → Co* + CO*", "values": "as above"}, {"step": "CO* → CO(g)", "times": "4", "values": "as above"}, {"step": "Co* → Co(s)", "values": "as above"}]}, "by_thermodynamics": {"about": "Each reactant's most favourable overall reaction by itself or with the film, whatever its rate, among the calculated solids and this network's gases, by rev-vdW-DF2's free energy at 300 °C.", "Co2(CO)8": {"reaction": "5 CoSi(s) + Co(CO)4(g) → 3 Co2Si(s) + 2 SiO2(s) + 4 C(s)", "electronic energy, and free energy at 200, 300 and 400 °C with each gas at 1 bar, in eV": {"rev-vdW-DF2": [-10.47, -8.65, -8.3, -7.95], "r²SCAN+rVV10": [-11.63, -9.82, -9.47, -9.12], "optB88-vdW": [-11.16, -9.34, -8.99, -8.64], "RPBE": [-7.82, -6.01, -5.66, -5.31]}, "agreement": "The functionals agree on the sign at 300 °C, where they differ by up to 3.81 eV, or 47% of its mean size."}, "Si2H6": {"reaction": "2 CoSi(s) + Si2H6(g) → 2 CoSi2(s) + 3 H2(g)", "electronic energy, and free energy at 200, 300 and 400 °C with each gas at 1 bar, in eV": {"rev-vdW-DF2": [-0.91, -1.91, -2.09, -2.28], "r²SCAN+rVV10": [-0.98, -1.97, -2.16, -2.35], "optB88-vdW": [-0.77, -1.77, -1.95, -2.14], "RPBE": [-0.42, -1.42, -1.6, -1.79]}, "agreement": "The functionals agree on the sign at 300 °C, where they differ by up to 0.56 eV, or 29% of its mean size."}}, "decomposition_in_the_gas": {"method": "Single points in Gaussian bases in our DFT code, on PBE0-D3(BJ) structures, for the single steps that a search with the learned potential OrbMol-v2 found likeliest. Saddles have transition-state theory's rates, and bonds that break without one a ceiling, from rejoining at every collision. The rates are for 10 Pa of the vapour in 100 Pa of N2, and are forward ones alone, so less is lost where the products rejoin. Surfaces, chains and routes of several steps aren't counted, and can be far faster. Against 5 measured rates of silanes' and aluminium alkyls' eliminations at high pressure, the rates were off by a mean factor of 18.1 in ωB97M-V, 19.8 in PBE0-D3(BJ) and 86.0 in r²SCAN-D4. As free-energy barriers, in ωB97M-V, 8 differences between them of over 0.2 eV (0.68 on average) were 29% off, and 100% had the right sign. So ωB97M-V missed our pass mark (tenfold, with differences under 50% off and 85% right in sign). No transition metal's rate was checked, nor the slowing at low pressure. These rates aren't in the simulation.", "Co2(CO)8": {"fastest_at_400_°C": "Co(CO)4 → Co(CO)3 + CO", "doubts": ["Some of these results are doubtful; see the notes after them."], "log10 of a ceiling on the calculated channels' forward rate per second at 200, 300 and 400 °C": {"ωB97M-V": [3.9, 5.0, 5.7], "PBE0-D3(BJ)": [2.6, 4.2, 5.1], "r²SCAN-D4": [4.0, 2.8, 4.0], "ωB97M(2)": [-4.2, -0.1, 2.8], "CCSD(T)": [4.8, 3.4, 4.5]}, "note": "The rate also counts the bridged molecule's own channels, which fade as it splits, so it can fall with temperature.", "notes_on_the_results": {"doubts": ["ωB97M-V's energy of Co(CO)4 → Co(CO)3 + CO is 36 kJ/mol below CCSD(T)'s 147 (both electronic), so the main value is unsure.", "Either side may be wrong."]}}, "Si2H6": {"fastest_at_400_°C": "Si2H6 → SiH4 + SiH2", "doubts": ["Some of these results are doubtful; see the notes after them."], "log10 of the calculated channels' forward rate per second at 200, 300 and 400 °C": {"ωB97M-V": [-7.6, -3.8, -1.2], "PBE0-D3(BJ)": [-9.8, -5.4, -2.5], "r²SCAN-D4": [-9.9, -5.5, -2.6], "ωB97M(2)": [-8.0, -4.1, -1.5], "CCSD(T)": [-8.0, -4.1, -1.5]}, "notes_on_the_results": {"doubts": ["This molecule is one of the check's. At 327 °C and high pressure, ωB97M-V's rate for single molecules is 25 times too fast."]}}}}, "simulated_growth": {"about": "Simulated every 25 °C. Growth is the metal's atoms a nm² in the last cycle, and counts from 0.15. It's unlimited, as in chemical vapour deposition, if it's over 30 or if a dose of the precursor by itself still deposits over a quarter as much after 200 to 1,900 s of it, on the shared steps, which lack any traps or routes that this cycle's add. That deposit may then still be changing, by tenfold or more. What one reactant deposits otherwise is named at about that share, and etching is a net loss of the metal. Such rates assume an endless supply of gas. Self-limited growth needn't be saturated, since the cycle may clear the residues that stop a reactant by itself. A window is where growth is self-limited, the metal's share of the deposit is within 9 at.% of the film's, the precursor doesn't go on depositing with its residues, and no foreign solid is named. One is named only if it's favoured at the end of every dose (in unlimited growth, of the precursor's), among the elements and the incomplete set of compounds, nearly all binary, that were calculated. The face also has to hold over one atom a nm² of each of its foreign elements, even if only in whole ligands, so a solid may be favoured within a window too. Of several, the one that gains most for each of its atoms is named, though another may be more stable. All four functionals put every checked deposition from a halide, a carbonyl or RuO4 too far uphill, by about half of its enthalpy's mean size, so a lack of growth, or etching, may be false even where they agree.", "doubt": "Any metal from the precursor by itself grows at this compound face's rates, though it would soon cover the face, so such growth may be false. The precursor's carbon has no sink in the model's main runs, so any that stays shuts the face, and limits the growth by assumption. A lack of deposition by the precursor alone, or a window's upper end, is therefore no sign that it's stable. In the other limit, if its carbon can also become graphite with no barrier, which may be too easy, the precursor alone first goes on depositing at 125 °C in rev-vdW-DF2. Only bare C atoms and chains become graphite, so any other fragments can jam the face, and delay that by over 100 K. Whether rev-vdW-DF2 has a window rests on which adsorbates are assumed to crowd each other.", "rev-vdW-DF2": {"outcomes": {"50 to 75 °C": "no growth of CoSi", "100 °C": "self-limited growth, off the film's composition", "125 to 150 °C": "unlimited growth, off the film's composition, with solid SiO2 favoured", "175 °C": "unlimited growth, off the film's composition, with solid SiC favoured", "200 to 650 °C": "unlimited growth, off the film's composition, with solid C favoured"}, "°C": [100, 150, 200, 250, 300, 350, 400], "Co in a cycle": [0.87, 7.5, 150, 4300, 160000, 160000], "Si in a cycle": [1.7, 8.1, 310, 8600, 320000, 310000], "Co from the precursor alone, with no sink for its carbon": [0, 7.5, 150, 4300, 160000, 160000], "Co from the precursor alone, if its residues can form solids, and its carbon graphite, with no barrier": [0, 7.5, 150, 4300, 160000, 160000], "C left in broken ligands by its first dose": [0, 0, 0, 0, 0, 0, 0], "at_75_°C_where_the_cycles_give_no_growth": {"most_limiting_step": "Co(CO)2* → Co(CO)* + CO*, in the dose and purge of Si2H6. Its barrier on the bare face is 0.38 eV. Made ten times faster both ways, it raises the growth a few cycles later from 0.0001 to 0.06, the most of 10 tried that pile up no residue. Over the last 20 of 200 more cycles the mean growth is 0.06 with that haste, and 0.0001 without."}}, "r²SCAN+rVV10": {"outcomes": {"50 to 100 °C": "no growth of CoSi", "150 °C": "unlimited growth, off the film's composition, with solid SiO2 favoured", "175 °C": "unlimited growth, off the film's composition, with solid SiC favoured", "200 to 650 °C": "unlimited growth, off the film's composition, with solid C favoured"}, "°C": [100, 150, 200, 250, 300, 350, 400], "Co in a cycle": [0, 160000, 160000], "Si in a cycle": [0, 8.1, 320000, 310000], "Co from the precursor alone, with no sink for its carbon": [0, 160000, 160000], "Co from the precursor alone, if its residues can form solids, and its carbon graphite, with no barrier": [0, 160000, 160000], "C left in broken ligands by its first dose": [0, 0, 0, 0, 0, 0, 0], "at_100_°C_where_the_cycles_give_no_growth": {"most_limiting_step": "Co(CO)2* → Co(CO)* + CO*, in the dose and purge of Si2H6. Its barrier on the bare face is 0.36 eV. Made ten times faster both ways, it raises the growth a few cycles later from 0.00057 to 0.61, the most of 11 tried that pile up no residue. Over the last 20 of 200 more cycles the mean growth is 0.61 with that haste, and 0.00057 without."}}, "optB88-vdW": {"outcomes": {"50 to 75 °C": "no growth of CoSi", "100 °C": "self-limited growth, off the film's composition", "125 to 150 °C": "unlimited growth, off the film's composition, with solid SiO2 favoured", "175 to 650 °C": "unlimited growth, off the film's composition, with solid C favoured"}, "°C": [100, 150, 200, 250, 300, 350, 400], "Co in a cycle": [1.3, 7.1, 150, 4800, 160000, 160000], "Si in a cycle": [2.5, 8.1, 14, 310, 9600, 320000, 310000], "Co from the precursor alone, with no sink for its carbon": [0, 7.1, 150, 4800, 160000, 160000], "Co from the precursor alone, if its residues can form solids, and its carbon graphite, with no barrier": [0, 7.1, 150, 4800, 160000, 160000], "C left in broken ligands by its first dose": [0, 0, 0, 0, 0, 0, 0], "at_75_°C_where_the_cycles_give_no_growth": {"left_on_each_nm2": {"Si*": 14}, "most_limiting_step": "Co(CO)2* → Co(CO)* + CO*, in the dose and purge of Si2H6. Its barrier on the bare face is 0.35 eV. Made ten times faster both ways, it raises the growth a few cycles later from 8.3e-05 to 0.068, the most of 11 tried that pile up no residue. Over the last 20 of 200 more cycles the mean growth is 0.068 with that haste, and 8.3e-05 without."}}, "RPBE": {"outcomes": {"50 to 200 °C": "unlimited growth, off the film's composition", "225 to 525 °C": "unlimited growth, off the film's composition, with solid C favoured", "550 to 650 °C": "unlimited growth, off the film's composition"}, "°C": [100, 150, 200, 250, 300, 350, 400], "Co in a cycle": [42, 1800, 30000, 180000, 170000, 160000, 160000], "Si in a cycle": [83, 3500, 59000, 350000, 340000, 320000, 310000], "Co from the precursor alone, with no sink for its carbon": [42, 1800, 30000, 180000, 170000, 160000, 160000], "Co from the precursor alone, if its residues can form solids, and its carbon graphite, with no barrier": [42, 1800, 30000, 180000, 170000, 160000, 160000], "C left in broken ligands by its first dose": [0, 0, 0, 0, 0, 0, 0]}, "rev-vdW-DF2, if every adsorbate crowds every other": {"50 to 75 °C": "no growth of CoSi", "100 °C": "self-limited growth", "125 °C": "no growth of CoSi, with solid SiO2 favoured", "150 to 650 °C": "no growth of CoSi"}}, "one_simulated_cycle": {"about": "Cycle 9 of rev-vdW-DF2's simulation at 100 °C, on each nm². Only the largest amounts are given.", "doses": [{"dose": "Co2(CO)8", "gases_given_off_less_taken_up": {"CO(g)": 2.8, "Co(CO)4(g)": -0.11}, "left_after_its_purge": {"Si*": 14, "Co(CO)2*": 4.0}, "change_in_solids": {}}, {"dose": "Si2H6", "gases_given_off_less_taken_up": {"H2(g)": 2.6, "Si2H6(g)": -0.87, "CO(g)": 0.64}, "left_after_its_purge": {"Si*": 14, "Co(CO)2*": 3.1, "CO*": 1.1}, "change_in_solids": {"CoSi2(s)": 0.87}}]}, "simulated_window_up_to_400_°C": {"rev-vdW-DF2": "none", "r²SCAN+rVV10": "none", "optB88-vdW": "none", "RPBE": "none", "agreement": "No functional has one.", "rev-vdW-DF2, if every adsorbate crowds every other": "100 °C", "self-limited growth, without the window's other conditions": {"rev-vdW-DF2": "100 °C", "r²SCAN+rVV10": "125 °C", "optB88-vdW": "100 °C", "RPBE": "none"}}}